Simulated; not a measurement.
{"title": "Sb(CH₃)₃(g) → Sb(CH₃)₂* + CH₃*, at two bonded surface atoms (bare Ga and bare P) on GaP(110)", "sort": "dissociative adsorption", "process": "epitaxy on GaP from the vapour, or its doping, pretreatment or contamination", "equation": "Sb(CH₃)₃(g) → Sb(CH₃)₂* + CH₃*", "surface": "GaP(110): unreconstructed, and the face of cleavage rather than the usual one of growth. It is clean. The site is two bonded surface atoms (Ga and P), which are bare. In the equation, * marks a group on the surface.", "molecules": ["trimethylantimony"], "series": [{"series": "dissociative adsorption, as the reaction changes (crystal: GaP; face: (110); cover of the other sites: none; at two bonded surface atoms (bare Ga and bare P))", "what_changes": "the reaction", "here": "Sb(CH₃)₃(g) → Sb(CH₃)₂* + CH₃*"}, {"series": "dissociative adsorption, as the crystal changes (reaction: Sb(CH₃)₃(g) → Sb(CH₃)₂* + CH₃*; face: (110); cover of the other sites: none; site: two bonded surface atoms)", "what_changes": "the crystal", "here": "GaP, at two bonded surface atoms (bare Ga and bare P)"}, {"series": "dissociative adsorption, as the face changes (reaction: Sb(CH₃)₃(g) → Sb(CH₃)₂* + CH₃*; crystal: GaP; cover of the other sites: none)", "what_changes": "the face", "here": "(110), at two bonded surface atoms (bare Ga and bare P)"}], "method": {"slab": "The slab has 5 atomic layers, and was built at the bulk's r²SCAN+rVV10 lattice constants. Its lowest layer is held, as is the underside's ending of H. The top's reconstruction and cover were chosen, and weren't tested against others. For this record DFT relaxed all but the 24 held atoms of the slab's 72 (Ga₃₀P₃₀H₁₂), in a periodic cell of 11.53 by 10.87 Å at 90° (1.25 nm²) that is 27.5 Å high. Any DFT that went into making the slab beforehand, as for its lattice constants, was done in our DFT code, another plane-wave PAW code.", "dft": "Plane-wave PAW DFT in VASP 6.6.1, with a cutoff of 500 eV, a 2×2 mesh of k-points shifted from Γ by 0.5 and 0.5 of a step, Gaussian smearing of 0.02 eV and a dipole correction. Each gas is one molecule in a box, at the same cutoff. The PAW datasets are VASP's C_GW_new, Ga_d, H_GW, P_h and Sb_GW, whose projectors are applied in real space on slabs. Structures were converged on r²SCAN+rVV10's own forces, to 0.03 eV/Å unless a doubt says otherwise, by our optimiser, in which a learned potential only chooses the next point. Each energy is then a single point from a fresh start, with its total moment held at a whole number. Where a closed shell on a slab had orbitals that polarise easily, or a narrow gap, a start with opposed moments was tried too, and a triplet if that won, if the gap was narrow or, in r²SCAN+rVV10, if one atom had filled and empty levels close together. A molecule with a small gap was tried at other total moments. Other methods began from r²SCAN+rVV10's moments, and on a slab kept an open shell's total. The lowest state is given, and that search can miss a lower one. The values in HSE06-D3(BJ), rev-vdW-DF2 and RPBE are such single points on r²SCAN+rVV10's structures, and not those methods' own minima or saddles. RPBE has no dispersion term, so can put a state that dispersion binds, as it does a large adsorbed molecule, far too high. Short launches in RPBE start each run, seed its spins, and print the charges of r²SCAN+rVV10's orbitals, which they then hold still. Their energies and forces, of which VASP can warn, aren't used.", "search": "Paths were searched with the potential PET-MAD (PET-MAD-S 1.6, learned from r²SCAN without spin), with D3(BJ) added. From 2 choices of reacting atoms it relaxed 103 poses with the bonds half made, tried to climb from 17 of them to saddles, and drove the bonds from 10 other starts, and found 8 paths, repeats included. The choices were of these sorts: Sb(CH₃)₂ goes to the Ga atom and CH₃ to the P atom; Sb(CH₃)₂ goes to the P atom and CH₃ to the Ga atom. 3 of the lowest paths were then tried in DFT. The record gives one that runs downhill from the gas if there is one, and otherwise the lowest, preferring those without side reactions. Each saddle has a negative curvature in DFT, and was followed down on both sides. A lower path, or another reaction altogether, may exist. Any barrier between the gas and the path's start wasn't searched for in DFT.", "zero_point_terms": "They are harmonic, from the vibrations of 19 atoms at and around the reacting bonds, with all the others held. Each is for r²SCAN+rVV10's own states, and needn't suit a method whose value is between others. DFT's are from central differences of 0.03 Å, which soften the turning of an X–H, so that a free H₂'s or HF's reads up to about 200i cm⁻¹. "}, "known_errors": ["This sort of step missed our check against measurements. Against 3 measured activation energies of hydrides' and HCl's sticking on Si(001) and Ge(001), with zero-point terms added and the lowest of our mechanisms for each, r²SCAN+rVV10 was off by 0.33 eV on average (98% of their mean size), and too low in each. On the same structures the error was 0.26 eV (77%) in HSE06-D3(BJ), 0.21 eV (62%) in rev-vdW-DF2, 0.19 eV (57%) in RPBE. An apparent activation energy of sticking is only a rough measure of the saddle's energy from the gas. These checks, and any counts of repeated searches, are from calculations in our DFT code, another code. On our DFT code's structures for 81 cases, VASP's barriers and energies differed from that code's by a mean 0.016 eV in r²SCAN+rVV10 (1.4% of their mean size), by 0.009 eV or less in HSE06-D3(BJ) and RPBE (under 1%), and by 0.031 eV in rev-vdW-DF2 (3%). In the 38 quickest of 64 cases that were repeated whole, r²SCAN+rVV10's values differed by a median 0.013 eV (1%). But three of those searches ended with another path or site, and had values up to fourfold, or 1.5 eV, apart.", "In 94 random steps of this kind, a second search with two to four times the tries found a path more than 0.1 eV lower, or one with no barrier, in 6, where barriers averaged 1.0 eV. Six slower ones hadn't ended, and neither search can find a mechanism that wasn't among its routes.", "In our DFT code, a finer k-mesh moved barriers and reaction energies by under 0.01 eV on average (under 1%), and by 0.17 eV at most.", "Energies are electronic ones, extrapolated to no smearing, with no zero-point, thermal or entropy terms and no spin–orbit coupling. They hold for this slab and coverage, and the slab's size wasn't varied for this case."], "doubts": ["Some of these results are doubtful; see the notes after them."], "reacting_bonds": {"site_and_mechanism": "Sb(CH₃)₂ goes to the P atom and CH₃ to the Ga atom", "bonds_to_form": ["Sb73–P2", "C74–Ga5"], "bonds_to_break": ["Sb73–C74"]}, "outcome": "One saddle was found on the path.", "values": [{"quantity": "barrier", "definition": "The energy of the saddle less that of the adsorbed complex. The path itself starts 0.68 eV above the latter, and no barrier between those two was calculated.", "eV": {"r²SCAN+rVV10": 1.78, "HSE06-D3(BJ)": 1.87, "rev-vdW-DF2": 1.64, "RPBE": 1.68}, "agreement": "The slab's 3 methods with dispersion span 0.23 eV, or 13% of r²SCAN+rVV10's value.", "zero_point_term_to_add_eV": {"r²SCAN+rVV10": -0.05}}, {"quantity": "saddle's energy from the gas", "definition": "The energy of the saddle less that of the reactants apart. It's negative where the saddle lies below the gas's level.", "eV": {"r²SCAN+rVV10": 0.56, "HSE06-D3(BJ)": 0.39, "rev-vdW-DF2": 0.56, "RPBE": 1.46}, "agreement": "The slab's 3 methods with dispersion agree on the sign, and span 0.17 eV, or 30% of r²SCAN+rVV10's value. RPBE, without dispersion, has the same sign as r²SCAN+rVV10.", "zero_point_term_to_add_eV": {"r²SCAN+rVV10": -0.02}}, {"quantity": "reverse barrier", "definition": "The energy of the saddle less that of the path's end.", "eV": {"r²SCAN+rVV10": 2.06, "HSE06-D3(BJ)": 2.21, "rev-vdW-DF2": 1.94, "RPBE": 1.68}, "agreement": "The slab's 3 methods with dispersion span 0.27 eV, or 13% of r²SCAN+rVV10's value.", "zero_point_term_to_add_eV": {"r²SCAN+rVV10": -0.04}}, {"quantity": "adsorption energy", "definition": "The energy of the adsorbed complex less that of the reactants apart. It's negative where the gas binds, before it reacts. Only places near the reacting sites were searched.", "eV": {"r²SCAN+rVV10": -1.22, "HSE06-D3(BJ)": -1.48, "rev-vdW-DF2": -1.08, "RPBE": -0.22}, "agreement": "The slab's 3 methods with dispersion agree on the sign, and span 0.40 eV, or 33% of r²SCAN+rVV10's value. RPBE, without dispersion, has the same sign as r²SCAN+rVV10.", "zero_point_term_to_add_eV": {"r²SCAN+rVV10": 0.03}}, {"quantity": "reaction energy", "definition": "The energy of the path's end less that of the reactants apart. It's negative where the step releases energy. The product is the minimum in which this path ends, and may not be the lowest.", "eV": {"r²SCAN+rVV10": -1.5, "HSE06-D3(BJ)": -1.82, "rev-vdW-DF2": -1.38, "RPBE": -0.22}, "agreement": "The slab's 3 methods with dispersion agree on the sign, and span 0.44 eV, or 29% of r²SCAN+rVV10's value. RPBE, without dispersion, has the same sign as r²SCAN+rVV10.", "zero_point_term_to_add_eV": {"r²SCAN+rVV10": 0.01}}, {"quantity": "reaction energy to the lowest product found", "definition": "The same equation's energy, to the lowest product of a separate search over sites and conformers, which a learned potential proposed and DFT relaxed. No path to that product was calculated. This case's series take this value. Its route or site, before it relaxed: Sb(CH₃)₂ goes to the P atom and CH₃ to the Ga atom. In it P2 is bonded to Ga4, Ga14, Ga5 and Sb73; Ga5 is bonded to C74, P3, P17 and P2; Sb73 is bonded to C82, C78, P2 and Ga10; C74 is bonded to H75, H77, H76 and Ga5.", "eV": {"r²SCAN+rVV10": -1.64, "HSE06-D3(BJ)": -1.98, "rev-vdW-DF2": -1.52, "RPBE": -0.41}, "agreement": "The slab's 3 methods with dispersion agree on the sign, and span 0.46 eV, or 28% of r²SCAN+rVV10's value. RPBE, without dispersion, has the same sign as r²SCAN+rVV10."}], "rate_constants": {"about": "log₁₀ of rates in s⁻¹ over one saddle at one site, by harmonic transition-state theory. Each takes its method's energies, and r²SCAN+rVV10's quantum vibrations of the atoms that the zero-point terms cover, with those under 50 cm⁻¹ raised to that. The spread is that of the methods with dispersion. It isn't the whole error, since tunnelling, other paths, anharmonic motion and the other atoms' entropy are left out. None is given where a barrier is too low for the theory, or from a molecule that the method binds by under 3kT. They haven't been checked against measurements, and aren't rates of growth or etching.", "tables": [{"of": "From the gas over the saddle. It's for a free site and an ideal gas at 1 Torr, and holds while adsorbed molecules mostly desorb again. None is given where they would mostly fill the site.", "rates": [{"celsius": 400, "log10_per_second": {"r²SCAN+rVV10": -3.6, "HSE06-D3(BJ)": -2.3, "rev-vdW-DF2": -3.7, "RPBE": -10.4}, "spread_in_decades": 1.4}, {"celsius": 550, "log10_per_second": {"r²SCAN+rVV10": -2.7, "HSE06-D3(BJ)": -1.7, "rev-vdW-DF2": -2.8, "RPBE": -8.2}, "spread_in_decades": 1.1}, {"celsius": 700, "log10_per_second": {"r²SCAN+rVV10": -2.1, "HSE06-D3(BJ)": -1.2, "rev-vdW-DF2": -2.1, "RPBE": -6.7}, "spread_in_decades": 0.9}]}, {"of": "From the adsorbed complex over the saddle. The molecule can desorb instead, so this doesn't rank gases by how readily they react.", "rates": [{"celsius": 400, "log10_per_second": {"r²SCAN+rVV10": -0.9, "HSE06-D3(BJ)": -1.5, "rev-vdW-DF2": 0.2, "RPBE": -0.1}, "spread_in_decades": 1.7}, {"celsius": 550, "log10_per_second": {"r²SCAN+rVV10": 1.5, "HSE06-D3(BJ)": 1.0, "rev-vdW-DF2": 2.4, "RPBE": null}, "spread_in_decades": 1.4}, {"celsius": 700, "log10_per_second": {"r²SCAN+rVV10": 3.2, "HSE06-D3(BJ)": 2.7, "rev-vdW-DF2": 3.9, "RPBE": null}, "spread_in_decades": 1.2}]}, {"of": "Backwards from the path's end over the saddle.", "rates": [{"celsius": 400, "log10_per_second": {"r²SCAN+rVV10": -3.0, "HSE06-D3(BJ)": -4.2, "rev-vdW-DF2": -2.2, "RPBE": -0.2}, "spread_in_decades": 2.0}, {"celsius": 550, "log10_per_second": {"r²SCAN+rVV10": -0.2, "HSE06-D3(BJ)": -1.2, "rev-vdW-DF2": 0.5, "RPBE": 2.1}, "spread_in_decades": 1.7}, {"celsius": 700, "log10_per_second": {"r²SCAN+rVV10": 1.7, "HSE06-D3(BJ)": 0.9, "rev-vdW-DF2": 2.3, "RPBE": 3.6}, "spread_in_decades": 1.4}]}]}, "notes": ["HSE06-D3(BJ)'s exact exchange is on VASP's coarser grid (PRECFOCK = Fast). "], "states": {"about": "All of these are r²SCAN+rVV10's, unless a key names another method. An atom's number is its place in the cell, and a bonded neighbour is any atom within about 1.3 times the sum of the covalent radii, which at a saddle can be a mere contact. Energies count from the surface before the step, with any arriving gas far away. An imaginary wavenumber is from DFT's curvature along a direction that the optimiser's model gave, so its size is roughly a lower limit. A slab's gap and edges are those of the whole thin slab at its k-points, surface states and underside included, so they aren't the material's own. Those points omit Γ, so they can overstate even the slab's gap, and serve only to compare states. Where a molecule has no bound empty level, its LUMO is a state of its box. The dipole is the whole cell's, and is positive where its positive end is on top. Bader's charges are from VASP's smooth valence density, in basins that critic2 found, and in tests lay up to 0.23 e from those of our DFT code (about 6% of Si's, and 10% of H's). ", "in_order": [{"state": "the surface before the step", "is": "a minimum", "bonded_neighbours_Å": {"P2": "Ga5 2.31, Ga4 2.31, Ga14 2.37", "Ga5": "P2 2.31, P3 2.31, P17 2.32"}, "bader_charges_e": {"P2": -0.76, "Ga5": 0.8}, "gap_eV": {"r²SCAN+rVV10": 1.87, "HSE06-D3(BJ)": 2.34}, "band_edges_from_the_vacuum_eV": {"r²SCAN+rVV10": {"highest_filled": -5.79, "lowest_empty": -3.92}, "HSE06-D3(BJ)": {"highest_filled": -6.03, "lowest_empty": -3.69}}, "dipole_e_Å": -0.24}, {"state": "the arriving gas", "is": "a molecule of SbC₃H₉", "lengths_Å": {"Sb73–C74": 2.17}, "bonded_neighbours_Å": {"Sb73": "C78 2.17, C82 2.17, C74 2.17", "C74": "H77 1.09, H75 1.09, H76 1.09, Sb73 2.17"}, "bader_charges_e": {"Sb73": 1.02, "C74": -0.29}, "homo_lumo_gap_eV": {"r²SCAN+rVV10": 5.34, "HSE06-D3(BJ)": 5.56}}, {"state": "the adsorbed complex", "is": "a minimum off the path, the lowest that was found with the gas whole, which may lie at another site", "energy_eV": -1.22, "lengths_Å": {"Sb73–C74": 2.15, "Sb73–Ga5": 2.75, "Sb73–P2": 3.66}, "bonded_neighbours_Å": {"P2": "Ga4 2.30, Ga14 2.35, Ga5 2.36", "Ga5": "P17 2.34, P3 2.36, P2 2.36, Sb73 2.75", "Sb73": "C78 2.14, C82 2.15, C74 2.15, Ga5 2.75", "C74": "H75 1.09, H77 1.09, H76 1.09, Sb73 2.15"}, "bader_charges_e": {"P2": -0.81, "Ga5": 0.76, "Sb73": 1.09, "C74": -0.46, "sum over the atoms from the gas": 0.25}, "gap_eV": {"r²SCAN+rVV10": 1.91, "HSE06-D3(BJ)": 2.38}, "dipole_e_Å": 0.4, "other_bonds_since_the_reactants": "Ga5–Sb73 formed"}, {"state": "the path's start", "is": "a minimum", "energy_eV": -0.54, "lengths_Å": {"Sb73–P2": 4.6, "C74–Ga5": 3.09, "Sb73–C74": 2.18}}, {"state": "the saddle", "is": "a saddle", "energy_eV": 0.56, "lengths_Å": {"Sb73–P2": 2.98, "C74–Ga5": 2.09, "Sb73–C74": 2.77}, "angles_deg": {"C74–Sb73–P2": 72, "Sb73–C74–Ga5": 81}, "bonded_neighbours_Å": {"P2": "Ga4 2.30, Ga14 2.34, Ga5 2.35, Sb73 2.98", "Ga5": "C74 2.09, P2 2.35, P3 2.35, P17 2.37, Sb73 3.20", "Sb73": "C82 2.16, C78 2.18, P2 2.98, Ga5 3.20", "C74": "H77 1.09, H76 1.09, H75 1.10, Ga5 2.09"}, "bader_charges_e": {"P2": -0.87, "Ga5": 0.95, "Sb73": 1.13, "C74": -0.41, "sum over the atoms from the gas": 0.1}, "gap_eV": {"r²SCAN+rVV10": 1.37, "HSE06-D3(BJ)": 1.83}, "dipole_e_Å": 0.41}, {"state": "the path's end", "is": "a minimum", "energy_eV": -1.5, "lengths_Å": {"Sb73–P2": 2.55, "C74–Ga5": 1.98, "Sb73–C74": 4.58}, "bonded_neighbours_Å": {"P2": "Ga4 2.36, Ga14 2.38, Ga5 2.45, Sb73 2.55", "Ga5": "C74 1.98, P3 2.36, P17 2.37, P2 2.45", "Sb73": "C78 2.16, C82 2.16, P2 2.55, Ga11 3.16", "C74": "H75 1.09, H76 1.09, H77 1.09, Ga5 1.98"}, "bader_charges_e": {"P2": -0.83, "Ga5": 0.99, "Sb73": 0.92, "C74": -0.37, "sum over the atoms from the gas": 0.0}, "gap_eV": {"r²SCAN+rVV10": 1.87, "HSE06-D3(BJ)": 2.35}, "dipole_e_Å": 0.26, "other_bonds_since_the_reactants": "Ga11–Sb73 formed"}]}, "structures": {"about": "Positions in Å of the reacting groups and the atoms that hold them, with the vacuum along +z. The slab is periodic in its plane, so two bonded atoms may be printed a cell apart. The minima and saddles are r²SCAN+rVV10's.", "the path's start": "P2 3.85 1.12 15.15; P3 7.69 1.13 15.17; Ga4 1.93 2.29 14.61; Ga5 5.77 2.30 14.61; Ga11 5.79 -3.14 14.56; Ga14 3.85 -0.05 13.11; P17 5.77 4.02 13.05; Sb73 3.88 3.82 18.87; C74 5.45 3.71 17.35; H75 5.04 4.14 16.43; H76 6.32 4.28 17.66; H77 5.73 2.66 17.23; C78 3.90 5.98 18.97; H79 3.09 6.32 19.62; H80 4.85 6.31 19.40; H81 3.78 6.39 17.97; C82 2.24 3.72 17.44; H83 1.36 4.23 17.84; H84 2.56 4.22 16.52; H85 1.99 2.67 17.27", "the saddle": "P2 3.84 1.22 15.00; P3 7.71 1.13 15.14; Ga4 1.87 2.31 14.55; Ga5 5.80 2.50 14.93; Ga11 5.78 -3.14 14.56; Ga14 3.84 -0.08 13.07; P17 5.78 4.00 13.09; Sb73 5.20 0.93 17.64; C74 5.58 3.53 16.74; H75 5.23 4.40 16.16; H76 4.79 3.45 17.50; H77 6.53 3.76 17.21; C78 6.29 1.92 19.24; H79 6.28 1.20 20.06; H80 7.33 2.10 18.94; H81 5.83 2.85 19.57; C82 3.29 1.36 18.56; H83 3.34 1.01 19.59; H84 3.09 2.44 18.57; H85 2.50 0.85 18.02", "the path's end": "P2 3.95 1.28 14.91; P3 7.68 1.12 15.17; Ga4 1.82 2.25 14.60; Ga5 5.93 2.70 15.08; Ga11 5.68 -2.98 14.69; Ga14 3.87 -0.07 12.95; P17 5.78 3.99 13.10; Sb73 4.48 -0.66 16.47; C74 5.77 3.72 16.77; H75 5.60 4.78 16.57; H76 4.93 3.34 17.36; H77 6.69 3.62 17.35; C78 5.11 0.43 18.22; H79 5.28 -0.30 19.02; H80 6.03 0.97 18.00; H81 4.32 1.13 18.52; C82 2.51 -1.16 17.22; H83 2.55 -2.15 17.68; H84 2.20 -0.41 17.95; H85 1.78 -1.16 16.41"}, "notes_on_the_results": {"doubts": ["The path's start lies 0.68 eV above the adsorbed complex. No path up to it was converged, so a higher saddle may lie there. Or a much easier way may start from that complex."]}, "run_times": ["relaxations with the learned potential PET-MAD and D3(BJ) (72 atoms): 32 s on 8 vCPUs (AMD EPYC).", "search for the step's paths with the learned potential PET-MAD and D3(BJ) (85 atoms): 2,179 s on 16 vCPUs (Intel Xeon).", "r²SCAN+rVV10 relaxation in VASP, with the learned potential PET-MAD choosing the steps, 5 runs (72 to 85 atoms): 617 to 878 s each on 32 vCPUs (AMD EPYC, Intel Xeon).", "r²SCAN+rVV10 single point in VASP, after a rough start in RPBE, 8 runs (72 to 85 atoms): 507 to 2,262 s each on 32 vCPUs (AMD EPYC, Intel Xeon).", "r²SCAN+rVV10 relaxation of a molecule in VASP, with the learned potential PET-MAD choosing the steps, 2 runs (13 atoms): 214 to 2,487 s each on 8 vCPUs (AMD EPYC, Intel Xeon).", "r²SCAN+rVV10 single point of a molecule in VASP, after a rough start in RPBE (13 atoms): 165 s on 8 vCPUs (AMD EPYC).", "r²SCAN+rVV10 search for saddles and their ends in VASP, with the learned potential PET-MAD choosing the steps (85 atoms): 25,700 s on 32 vCPUs (AMD EPYC).", "rev-vdW-DF2 single point of a molecule in VASP, after a rough start in RPBE (13 atoms): 68 s on 8 vCPUs (AMD EPYC).", "RPBE single point of a molecule in VASP, after a rough start in RPBE (13 atoms): 42 s on 8 vCPUs (AMD EPYC).", "HSE06-D3(BJ) single point of a molecule in VASP, after a rough start in RPBE (13 atoms): 60 s on 8 vCPUs (AMD EPYC).", "rev-vdW-DF2 single point in VASP, after a rough start in RPBE, 5 runs (72 to 85 atoms): 265 to 908 s each on 32 vCPUs (AMD EPYC).", "RPBE single point in VASP, after a rough start in RPBE, 5 runs (72 to 85 atoms): 182 to 572 s each on 32 vCPUs (AMD EPYC).", "HSE06-D3(BJ) single point in VASP, after a rough start in RPBE, 5 runs (72 to 85 atoms): 1,958 to 7,003 s each on 32 vCPUs (AMD EPYC, Intel Xeon).", "r²SCAN+rVV10 force constants by finite differences in VASP, 4 runs (72 to 85 atoms): 5,580 to 20,355 s each on 32 vCPUs (AMD EPYC, Intel Xeon).", "r²SCAN+rVV10 force constants by finite differences in VASP (13 atoms): 3,002 s on 8 vCPUs (Intel Xeon).", "search for the lowest product with the learned potential PET-MAD and D3(BJ) (85 atoms): 219 s on 16 vCPUs (Intel Xeon)."]}